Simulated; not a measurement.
{"formula": "Ca8Zn2Al", "space_group": "Immm", "property": "electric field gradients and quadrupole couplings", "method": {"name": "r²SCAN", "program": "dft", "known_error": "In our tests on 74 crystals, 83 quadrupole couplings of various elements lay typically 10% from the measured ones, and within 25% four times in five, though small ones can be far off."}, "notes": ["The gradients are for atoms at rest. Vzz is the tensor's principal value of largest size. A coupling is the size of eQVzz/h, for the isotope's tabulated quadrupole moment Q (Stone, IAEA, INDC(NDS)-0833, 2021). A site's number counts its element's sites in the structure's order."], "caution": "Some of these results are doubtful; see the notes after them.", "structure": {"cell": {"a": 5.124, "b": 8.663, "c": 15.651}, "sites": [["Ca", "4g", 0, 0.3089, 0], ["Ca", "4i", 0, 0, 0.1378], ["Ca", "8l", 0, 0.2193, 0.3373], ["Zn", "4j", 0.5, 0, 0.3135], ["Al", "2b", 0, 0.5, 0.5]], "relaxed_in": "r²SCAN", "starting_structure": "a calculated one from the Alexandria database"}, "values": {"sites": {"Ca1": {"Vzz_1e21_V_per_m2": -1.61, "asymmetry": 0.19, "isotope": "43Ca", "quadrupole_coupling_size_MHz": 1.59, "highest_NQR_line_MHz": 0.339}, "Ca2": {"Vzz_1e21_V_per_m2": 2.84, "asymmetry": 0.15, "isotope": "43Ca", "quadrupole_coupling_size_MHz": 2.8, "highest_NQR_line_MHz": 0.599}, "Ca3": {"Vzz_1e21_V_per_m2": 1.05, "asymmetry": 0.72, "isotope": "43Ca", "quadrupole_coupling_size_MHz": 1.04, "highest_NQR_line_MHz": 0.211}, "Zn": {"Vzz_1e21_V_per_m2": 1.63, "asymmetry": 0.22, "isotope": "67Zn", "quadrupole_coupling_size_MHz": 4.82, "highest_NQR_line_MHz": 1.43}, "Al": {"Vzz_1e21_V_per_m2": -0.6, "asymmetry": 0.43, "Vzz_axis": "along a", "isotope": "27Al", "quadrupole_coupling_size_MHz": 2.13, "highest_NQR_line_MHz": 0.619}}}, "ground_state": {"method": "r²SCAN", "program": "dft", "energy_above_hull_meV_per_atom": 91, "magnetic_order": "none"}, "notes_on_the_results": {"notes": ["At Al, a coarser mesh of k-points changes the gradient by 5%.", "By Löwdin's projections, Al's p orbital along the axis of Vzz holds 1.04 electrons, and the two across it 1.02 each on average. These counts move charge from anions to cations, so they compare only between sites with like neighbours, and to about 0.03 electron. In our tests an imbalance of under 0.2 electron followed the gradient poorly.", "At Ca1, Ca2, Ca3 and Zn, a coarser mesh of k-points may change the gradient by up to a quarter, or by 0.04 × 10²¹ V/m² where it is small."]}, "run_times": {"this_property": ["r²SCAN single point with electric field gradients (11 atoms, 540 k-points): 14 s on 16 vCPUs (AMD EPYC).", "r²SCAN single point with electric field gradients (11 atoms, 240 k-points): 34 s on 4 vCPUs (Intel Xeon).", "r²SCAN single point (11 atoms, 240 k-points): 36 s on 4 vCPUs (Intel Xeon).", "Together these used 8.4 vCPU-minutes."]}}